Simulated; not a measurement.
{"formula": "MgGeN2", "space_group": "I-42d", "property": "point defect", "of": {"defect": "Mg vacancy"}, "method": {"name": "r²SCAN supercell at one k-point, searched from several starting structures in PBEsol, corrected for its size, and set against HSE06's band edges", "program": "VASP 6.6.1, with our DFT code for the band edges and the permittivity, and pydefect 0.10.1 for the correction", "known_error": "This sort of defect wasn't checked systematically, but donors' levels deeper than 0.1 eV were 0.4 eV from measured ones on average, and anion vacancies' 0.6 eV, and localised holes were up to 0.8 eV too deep; formation energies were 0.5 eV off for Schottky and Frenkel pairs, nearly all in halides, and a like calculation of neutral oxygen vacancies was 0.8 eV off."}, "notes": ["Charges from +4 to −2 were calculated, in a supercell of 80 atoms whose images lie 9.8 Å apart. There, at one mean-value k-point, away from Γ, VASP relaxed 43 defect structures with PBEsol, and then, with r²SCAN, the best at each charge that the defect held. A relaxation stops, often at its first step in the second functional, once it is predicted to gain under 4 meV more in the first or 8 meV in the second, and that gain is counted. One that runs out of steps may have up to 50 meV left. The size correction (after Kumagai and Oba) uses a static permittivity of 8.3 to 9.7 by axis.", "At a charge of 0 or above, the vacancy's holes can bond the anions around it in many ways. So further starting structures brought those anions together, or moved one towards the empty site. The most promising new structures, if any, were also relaxed in r²SCAN, and count where it finds them clearly lower. A still lower one isn't ruled out.", "The remaining notes are on the crystal's structure and ground state.", "The gap in r²SCAN is typically 20 to 30% too narrow, by our tests."], "caution": "Some of these results are doubtful; see the notes after them.", "structure": {"cell": {"a": 4.681, "c": 8.559}, "sites": [["Mg", "4a", 0, 0, 0], ["Ge", "4b", 0, 0, 0.5], ["N", "8d", 0.2889, 0.25, 0.125]], "relaxed_in": "r²SCAN", "starting_structure": "a calculated one from the Alexandria database"}, "values": {"host_band_gap_eV": 3.96, "stable_charges": [4, 3, 2, 0, -1, -2], "further_charges_may_be_stable": true, "transition_levels": [{"charges": "+4/+3", "above_valence_band_eV": 0.3, "below_conduction_band_eV": 3.66}, {"charges": "+3/+2", "above_valence_band_eV": 0.36, "below_conduction_band_eV": 3.6}, {"charges": "+2/0", "above_valence_band_eV": 0.55, "below_conduction_band_eV": 3.41}, {"charges": "0/-1", "above_valence_band_eV": null, "below_conduction_band_eV": null}, {"charges": "-1/-2", "above_valence_band_eV": 2.1, "below_conduction_band_eV": 1.86, "kind": "hole localised at the defect"}], "formation_energy_with_fermi_level_at_valence_band_top_eV": {"+4": 4.18, "+3": 4.49, "+2": 4.85, "+1": 6.16, "0": 5.96, "-1": 7.35, "-2": 9.45}, "formation_energy_with_fermi_level_in_mid_gap_eV": 5.37, "growth_for_these_energies": {"chemical_potentials_from_elements_at_0_K_eV": {"Mg": -0.89}, "in_equilibrium_with": ["elemental Ge", "solid Mg₃N₂ from the Materials Project"]}, "unpaired_electrons": {"+4": 0, "+3": 1, "+2": 0, "0": 2, "-1": 1, "-2": 0}, "capture_of_a_carrier": {"charge_before": -1, "captures": "electron", "zero_phonon_line_eV": 1.86, "relaxation_energy_eV": 0.62, "mean_phonon_energy_meV": 65, "huang_rhys_factor": 9.5, "classical_barrier_to_nonradiative_capture_eV": 0.62, "emission_peak_if_radiative_eV": 1.24, "emission_width_at_300_K_eV": 0.51}}, "ground_state": {"method": "r²SCAN", "program": "our DFT code", "energy_above_hull_meV_per_atom": 27, "magnetic_order": "none"}, "notes_on_the_results": {"notes": ["Aligned by the mean electrostatic potential, HSE06's valence-band top lies 0.58 eV below r²SCAN's, and its conduction-band bottom 0.17 eV above r²SCAN's, whose gap is 3.21 eV with the supercell's settings. Unless it is said below, a deep level stays put while those edges move, so its depth changes by that edge's shift.", "The level (+2/0) takes more than one electron at once (negative U), and there the charge +1 lies 0.76 eV higher. The level (0/−1) isn't settled, since if the localised hole comes out too deep, it comes out too near the valence band. The crossing (0/−2) doesn't depend on that, and lies 1.74 eV above the valence-band top. At the level (−1/−2) the hole is localised on a single N (one with 2 Ge and 1 Mg neighbours). Its energy is taken from the orbital that it empties, in the distorted cell with that orbital filled, since r²SCAN would spread it out, and moves with the valence-band top from r²SCAN to HSE06.", "At a charge of −2, its 4 nearest N (at first 2.08 Å away) move about 0.1 Å outwards. At a charge of 0, with two unpaired electrons and 68% of the atoms' spin on two N, its 4 nearest N (at first 2.08 Å away) move about 0.15 Å outwards. At a charge of +2, one N atom nearby moves 2.5 Å, into the empty site, and then has 2 N at 1.33 Å. At a charge of +3, with one unpaired electron and 66% of the atoms' spin on two Ge and four N, one N atom nearby moves 2.5 Å, into the empty site, and then has 2 N at 1.35 Å. At a charge of +4, one N atom nearby moves 2.4 Å, into the empty site, and then has 2 N at 1.36 Å. At a charge of −1 the defect has the localised hole. 68% of its orbital is on one N, with 6% on another N nearby. The first N's 2 bonds to Ge, of 1.82 Å, lengthen by 0.06 Å, and its bond to Mg, of 2.00 Å, lengthens by 0.05 Å.", "By these energies the crystal can't form from N₂ at 1000 K and 1 bar (−1.03 eV for N), so the growth that needs the least of that gas is taken, whether or not it is the best.", "At a charge of −1 the defect can capture an electron from the conduction-band bottom, which frees 1.86 eV. The atoms then move, by 1.5 amu^½ Å in mass-weighted distance, and give 0.62 eV to phonons, so the emission peaks at 1.24 eV. Of that relaxation, 0.17 eV is the correction for the cell's size, mostly for the ions' polarisation beyond it. The motion and its forces are only those within the cell. By the forces that set off that motion, the phonons' mean energy is 65 meV, and so the Huang–Rhys factor is 9.5. That makes the band 0.47 eV wide at half its height in the cold, and 0.51 eV at 300 K. The two states' parabolas cross 0.62 eV up, which is the classical barrier to capture without light. Any error in HSE06's gap passes into these energies. Stiff modes rule the phonons' mean energy, so the Huang–Rhys factor is a lower bound. In our tests in GaN, this method's emission peaks were 0.15 to 0.9 eV too low.", "With the Fermi level at the valence-band top, Ge on Mg's site and a distant vacancy of Ge together cost 3.5 eV less, so there this vacancy may turn into such a pair.", "These numbers aren't settled, and are only for information. Counted from the valence-band top, the runs put the level (0/−1) at 1.39 eV.", "The size correction reaches 2.6 eV, so the energy at a charge of +4 is less sure. The level (+4/+3) lies inside r²SCAN's own valence band, and would leave the gap if it moved with that edge to HSE06's. The level (+3/+2) lies inside r²SCAN's own valence band, and would leave the gap if it moved with that edge to HSE06's. The level (+2/0) lies inside r²SCAN's own valence band, and would leave the gap if it moved with that edge to HSE06's. The charge +3 is stable by only 0.03 eV, which is within this method's error, so it may not be stable at all. Each charge's spin was chosen at a k-point that splits degenerate levels, and in PBEsol unless another came close there, so a higher one may be the true one. Only the nearest neighbours are listed, so longer bonds may be left out. HSE06 often makes so wide a gap too narrow, by a few tenths of an eV or, in the widest, by over 2 eV, so levels may lie further from one edge or both than is given, and one just inside the true gap may be missed. The edges' error also passes into the formation energies of charged states, and of those with a shallow or localised carrier.", "The remaining notes are on the crystal's structure and ground state.", "The crystal lies 27 meV per atom above another structure of this formula, one from the Materials Project in space group Pna2_1."]}, "run_times": {"this_property": ["Our DFT code, r²SCAN single point (8 atoms, 5×5×5 k-mesh): 5 s on 4 vCPUs (AMD EPYC).", "Our DFT code, HSE06 single point with band energies (8 atoms, 75 k-points, bands at 2 k-points): 18 s on 16 vCPUs (AMD EPYC).", "Our DFT code, r²SCAN single point with band energies (8 atoms, 6×6×6 k-mesh, bands at 4 k-points): 6 s on 4 vCPUs (AMD EPYC).", "Our DFT code, r²SCAN DFPT Γ-point phonons, permittivity and Born charges with their ground state (8 atoms, 5×5×5 k-mesh, further k-points of its own for the field's response): 35 s on 4 vCPUs (AMD EPYC).", "pydefect, finite-size charge corrections, 48 runs: 2 to 4 s each on 4 vCPUs, summing to 1.9 min.", "Its runs, timed or not, include those on the perfect crystal, and any on an element, but not those behind its hull of competing phases."]}}